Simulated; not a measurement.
{"formula": "SrNbF6", "space_group": "C2", "property": "orbital make-up of the electronic states", "method": {"name": "r²SCAN, with Löwdin's projections of the states", "program": "our DFT code", "known_error": "In our tests on 61 crystals, our DFT code and VASP agreed within 0.05 eV on a centre and 1 point on a share nine times in ten, but another choice of orbitals often changes a share by 10 to 60% of itself, and typically moves a centre by 0.1 eV, or by 0.3 for an early metal's d and 0.7 for a metal's p."}, "notes": ["Our DFT code projects the states on free atoms' orbitals, made orthogonal by Löwdin's method, and our own script averages over energy, so counts and shares are approximate.", "A shell's centre is the mean energy of the middle 80% of its filled states, over all its element's atoms, and its marks are the means around their 10% and 90% points. Its count includes its share of the bonds, so a formally empty shell has one too.", "What a shell has below the lowest energy that is counted, as in the 2s bands of N, O and F, is left out, so its count can be short.", "Energies are from the valence-band top, and states are counted down to −12 eV. A shell may have gaps between its marks, so its centre is a mean and needn't be a level. Weight in a distant band can pull a mark far out, and the centre too.", "The shares of the highest filled and the lowest empty state are means over any states that are degenerate with them. Those within 0.3 eV can differ, since a flatter band nearby can outweigh that state.", "The rest of the states lies in shells that aren't named, such as most elements' outer s, or in no orbital, as between the atoms. Most metals' empty p shells aren't projected on, so their neighbours' counts and shares take in part of that weight.", "The empty d shell of Sr is projected on for the shares, and not for the counts.", "The d shell of Sr is wide enough to take in part of the neighbours' states, so its weight in the filled states can be too high.", "The remaining notes are on the crystal's structure and ground state.", "r²SCAN can choose the wrong magnetic order, or give one to a crystal that really has none."], "caution": "The crystal's structure or ground state is in some doubt; see the notes after the results.", "values": {"filled_shells": {"Nb 4d": {"electrons_per_atom": 2.5, "centre_eV": -5.67, "lower_mark_eV": -8.3, "upper_mark_eV": 0.0}, "F 2p": {"electrons_per_atom": 5.6, "centre_eV": -6.49, "lower_mark_eV": -7.9, "upper_mark_eV": -5.6}}, "shares_within_0.3_eV_of_the_valence_band_top_percent": {"Nb 4d": 76, "F 2p": 19, "Sr 4d": 1, "the rest": 5}, "shares_within_0.3_eV_of_the_conduction_band_bottom_percent": {"Nb 4d": 77, "F 2p": 17, "Sr 4d": 2, "the rest": 4}, "shares_of_the_highest_filled_state_percent": {"Nb 4d": 75, "F 2p": 19, "the rest": 5}, "shares_of_the_lowest_empty_state_percent": {"Nb 4d": 76, "F 2p": 16, "Sr 4d": 3, "the rest": 4}}, "structure": {"cell": {"a": 4.993, "b": 10.192, "c": 5.372, "beta": 91.53}, "sites": [["Sr", "2a", 0, 0, 0], ["Nb", "2b", 0, 0.6788, 0.5], ["F", "4c", 0.1165, 0.8212, 0.2769], ["F", "4c", 0.1237, 0.5368, 0.2714], ["F", "4c", 0.1756, 0.1671, 0.2839]], "relaxed_in": "r²SCAN", "starting_structure": "a calculated one from the Alexandria database"}, "ground_state": {"method": "r²SCAN", "program": "our DFT code", "energy_above_hull_meV_per_atom": 66, "magnetic_order": "antiferromagnetic", "kind_of_order_is_decided_in_this_method": false}, "notes_on_the_results": {"notes": ["The remaining notes are on the crystal's structure and ground state.", "The crystal's relaxation began in space group P312 with 8 atoms in the primitive cell, and didn't keep that symmetry.", "The magnetic order is undecided, since the lowest states are too close to rank with confidence.", "The gap depends on the order: in r²SCAN and on the same k-points, another state, with a net moment of 1.0 μB per formula unit, has a gap that is 0.10 eV narrower.", "Without a U, the gap in r²SCAN of a compound with moments on an open d shell can be several times too narrow."]}, "run_times": {"this_property": ["Our DFT code, r²SCAN single point with density of states, 2 runs (32 atoms, 4×4×4 k-mesh, 384-point k-mesh for the density of states, spin-polarised): 5.2 to 5.6 min each on 16 vCPUs (AMD EPYC).", "Of these, the runs added for the analysis of the shells (methods run: r²SCAN) used 84 vCPU-minutes.", "Of these, the runs added for the analysis of the band edges (methods run: r²SCAN) used 90 vCPU-minutes.", "A calculation may also rest on runs that weren't added for it."]}}